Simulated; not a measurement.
{"formula": "BaSrCa2In2", "space_group": "P-3m1", "property": "Bader charges", "method": {"name": "r²SCAN, with Bader's analysis of the density", "program": "our DFT code", "known_error": "In our tests on over 100 crystals, our DFT code's and VASP's mean charges of an element differed by 0.01 e in the median, and by about 0.3 e at most, in perchlorates, where our DFT code's match a calculation with all the electrons."}, "notes": ["A Bader charge is not an oxidation state: in a salt it's usually smaller, and in an alloy it also counts how the atoms share the space.", "Our own script averages the atoms' charges, and gives any maximum of the density on a bond between two like atoms of a non-metal or metalloid to those atoms.", "Electrons between the atoms, as in an electride, count as an atom's unless the density has a maximum there."], "caution": "The crystal's structure or ground state is in some doubt; see the notes after the results.", "structure": {"cell": {"a": 5.684, "c": 7.98}, "sites": [["Ba", "1a", 0, 0, 0], ["Sr", "1b", 0, 0, 0.5], ["Ca", "2d", "1/3", "2/3", 0.2837], ["In", "2d", "1/3", "2/3", 0.7315]], "relaxed_in": "r²SCAN", "starting_structure": "a calculated one from the Alexandria database"}, "values": {"mean_charges_e": {"Ba": 1.03, "Sr": 1.17, "Ca": 1.23, "In": -2.33}, "mean_basin_volumes_Å3": {"Ba": 34.7, "Sr": 24.3, "Ca": 19.0, "In": 63.1}}, "ground_state": {"method": "r²SCAN", "program": "our DFT code", "energy_above_hull_meV_per_atom": 59, "magnetic_order": "ferromagnetic", "kind_of_order_is_decided_in_this_method": false}, "notes_on_the_results": {"notes": ["The remaining notes are on the crystal's structure and ground state.", "The magnetic order is undecided, since a rougher run with opposed spins, which are slight within the atomic spheres, ended near or below parallel spins and wasn't followed up. DFT often gives a metal weak moments that the real one lacks, so this one's may not be real."]}, "run_times": {"this_property": ["Our DFT code, r²SCAN single point with Bader charges (6 atoms, 525 k-points, spin-polarised): 37 s on 4 vCPUs (AMD EPYC)."]}}